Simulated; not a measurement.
{"formula": "Pb2PtPuO6", "space_group": "C2/m", "property": "band gap", "method": {"name": "HSE06, without phonons or spin–orbit coupling", "program": "dft", "known_error": "We have no test on such magnets, and in our tests on four magnetic dioxides of actinides HSE06 missed the measured gap by 0.3 eV on average."}, "notes": ["Whether the gap is direct is judged in the zone of the magnetic cell, which is twice as large as the crystal's primitive cell and folds its bands.", "Spin–orbit coupling, which is left out, splits a partly filled f shell, and may change this gap markedly.", "The remaining notes are on the crystal's structure and ground state.", "A partly filled 5f shell has several states in r²SCAN, and a calculation can end in one that is up to 0.1 eV per atom above the lowest, with another gap and another ranking of the magnetic orders.", "r²SCAN puts the filled 5f levels of plutonium too high and the empty ones too low, so the real gap may be much wider than r²SCAN's, as it was by 1.5 to 2 eV in our tests of three dioxides.", "r²SCAN can choose the wrong magnetic order, or give one to a crystal that really has none."], "caution": "The crystal's structure or ground state is in some doubt; see the notes after the results.", "values": {"band_gap_eV": 1.41, "gap_type": "indirect", "least_direct_gap_eV": 1.5, "band_gap_with_spin_orbit_eV": null}, "structure": {"cell": {"a": 10.877, "b": 5.755, "c": 5.045, "beta": 107.93}, "sites": [["Pb", "4i", 0.2213, 0, 0.7035], ["Pt", "2a", 0, 0, 0], ["Pu", "2d", 0, 0.5, 0.5], ["O", "4i", 0.3389, 0, 0.2273], ["O", "8j", 0.086, 0.2353, 0.2939]], "relaxed_in": "r²SCAN", "starting_structure": "a calculated one from the Alexandria database"}, "ground_state": {"method": "r²SCAN", "program": "dft", "energy_above_hull_meV_per_atom": 101, "band_gap_eV": 0.6, "band_gap_with_spin_orbit_eV": 0.52, "magnetic_order": "antiferromagnetic"}, "notes_on_the_results": {"notes": ["HSE06 with spin–orbit coupling isn't set up here for magnets. The change that the coupling makes in r²SCAN would leave a gap of 1.33 eV, but what it does to this partly filled shell there needn't hold in HSE06.", "The remaining notes are on the crystal's structure and ground state.", "The ground state's moments on plutonium are the spins alone, without the orbital moments that spin–orbit coupling brings. The real moments on plutonium, and their order, may be quite different, or they may vanish."]}, "run_times": {"this_property": ["HSE06 single point with band energies, 2 runs (20 atoms, 24 k-points, bands at 6 k-points, spin-polarised): 5.8 to 12 min each on 16 vCPUs.", "PBEsol+U single point, 2 runs (20 atoms, 15 k-points, spin-polarised): 22 to 35 s each on 4 vCPUs (Intel Xeon).", "PBEsol+U search for the lowest filling of the orbitals (20 atoms, 15 k-points, spin-polarised, light settings): 85 s on 4 vCPUs (Intel Xeon).", "Together these used 4.9 vCPU-hours."]}}